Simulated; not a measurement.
{"formula": "Li3In(PO4)2", "space_group": "C2/m", "property": "electric field gradients and quadrupole couplings", "method": {"name": "r²SCAN", "program": "dft", "known_error": "In our tests on 74 crystals, 83 quadrupole couplings of various elements lay typically 10% from the measured ones, and within 25% four times in five, though small ones can be far off."}, "notes": ["The gradients are for atoms at rest. Vzz is the tensor's principal value of largest size. A coupling is the size of eQVzz/h, for the isotope's tabulated quadrupole moment Q (Stone, IAEA, INDC(NDS)-0833, 2021). A site's number counts its element's sites in the structure's order.", "Spin–orbit coupling is left out, which can move the gradients at and beside In. In our tests it moved some heavy elements' by next to nothing, and Bi's in Bi₂Se₃ by over half.", "The remaining notes are on the crystal's structure and ground state.", "The gap in r²SCAN is typically 20 to 30% too narrow, by our tests."], "caution": "Some of these results are doubtful; see the notes after them.", "structure": {"cell": {"a": 8.306, "b": 5.509, "c": 6.204, "beta": 90.44}, "sites": [["Li", "2a", 0, 0, 0], ["Li", "4i", 0.3322, 0, 0.2172], ["In", "2c", 0, 0, 0.5], ["P", "4i", 0.3527, 0, 0.7401], ["O", "4i", 0.2417, 0, 0.9306], ["O", "4i", 0.2571, 0, 0.5254], ["O", "8j", 0.0316, 0.2759, 0.254]], "relaxed_in": "r²SCAN", "starting_structure": "a calculated one, made by putting other elements into a structure from the Materials Project or the Crystallography Open Database and relaxing it with the learned potential PET-OMat"}, "values": {"sites": {"Li1": {"Vzz_1e21_V_per_m2": 0.151, "asymmetry": 0.86, "isotope": "7Li", "quadrupole_coupling_size_MHz": 0.146, "highest_NQR_line_MHz": 0.081}, "Li2": {"Vzz_1e21_V_per_m2": -0.24, "asymmetry": 0.13, "isotope": "7Li", "quadrupole_coupling_size_MHz": 0.233, "highest_NQR_line_MHz": 0.117}, "In": {"Vzz_1e21_V_per_m2": 5.03, "asymmetry": 0.73, "Vzz_axis": "at 69° to its shortest bond (to O)", "isotope": "115In", "quadrupole_coupling_size_MHz": 93.8, "highest_NQR_line_MHz": 14.9}, "P": {"Vzz_1e21_V_per_m2": -2.63, "asymmetry": 0.08}, "O1": {"Vzz_1e21_V_per_m2": 8.43, "asymmetry": 0.26, "isotope": "17O", "quadrupole_coupling_size_MHz": 5.22, "highest_NQR_line_MHz": 1.54}, "O2": {"Vzz_1e21_V_per_m2": 9.58, "asymmetry": 0.66, "isotope": "17O", "quadrupole_coupling_size_MHz": 5.93, "highest_NQR_line_MHz": 1.66}, "O3": {"Vzz_1e21_V_per_m2": 9.54, "asymmetry": 0.33, "isotope": "17O", "quadrupole_coupling_size_MHz": 5.9, "highest_NQR_line_MHz": 1.73}}}, "ground_state": {"method": "r²SCAN", "program": "dft", "energy_above_hull_meV_per_atom": 19, "magnetic_order": "none"}, "notes_on_the_results": {"notes": ["By Löwdin's projections, In's p orbital along the axis of Vzz holds 0.37 electrons, and the two across it 0.39 each on average. These counts move charge from anions to cations, so they compare only between sites with like neighbours, and to about 0.03 electron. In our tests an imbalance of under 0.2 electron followed the gradient poorly.", "Where the asymmetry is near 1, Vzz's sign and axis say little."]}, "run_times": {"this_property": ["r²SCAN single point with electric field gradients (14 atoms, 288 k-points): 25 s on 4 vCPUs (Intel Xeon).", "r²SCAN single point (14 atoms, 288 k-points): 28 s on 4 vCPUs (Intel Xeon).", "Together these used 3.5 vCPU-minutes."]}}